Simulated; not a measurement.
{"property": "binding of a point defect to a dislocation", "host": "Si", "host_structure": "diamond-cubic", "dislocation": "perfect 60° dislocation", "burgers_vector": "1/2⟨110⟩, 3.85 Å long", "line": "⟨110⟩", "glide_plane": "{111}", "form": "glide set, with a 5/7 ring and its core atoms paired along the line (rings as seen along the line)", "defect": "O in place of Si", "series": ["Substitutes for Si, and its vacancy, at the perfect 60° dislocation (glide set) in Si, by defect", "O in place of Si at the dislocations of Si, by dislocation", "Substitutional O at the perfect 60° dislocation (glide set) in diamond-cubic elements, by host"], "definition": "The defect's energy in the perfect crystal less that at its best place found at the core, each over the same cell without it, so that a positive value means attraction. The defect is defined by the atoms added and removed, and may take any shape. The main value has the Fermi level at the middle of each method's own gap, and on each side the charge that HSE06 makes stable there, among those found. The cores' own bands keep their filling.", "cell": "A periodic cell of 576 atoms, 15.4 Å long along the line, has two straight dislocations of opposite sign. Each lies 18 Å from the nearest other, and the cell was strained to cancel its mean stress, except along the line. They were begun undissociated, and the cell is too small for widely split partials. One dislocation takes the defect.", "method": "Plane-wave PAW DFT in our DFT code, at 0 K, with no vibrations or spin–orbit coupling. Every run has a cutoff of 330 eV (the middle of its fade, and below the program's default for many elements) and Gaussian smearing of 0.01 eV. r²SCAN relaxed the structures, at its own lattice. The values in HSE06 and a dielectric-dependent r²SCAN hybrid (8.5% exact exchange, which is 1/ε∞ in r²SCAN) are single points on those. Each supercell's energy follows our DFT code's search for lower electronic states, magnetic ones included. The reference is a perfect supercell of 576 atoms with the same length along the line. Forces are under 0.02 eV/Å, at the k-point (¼, ¼, ¼). Charged cells have Kumagai and Oba's correction, with r²SCAN's static permittivity (a mean of 11.7), and the two cells are aligned by the potential at the atoms farthest from the cores. A charge counts only where our own test finds its carriers bound to the defect, and not spread through the cell or along a core. A carrier that only a hybrid's own relaxation would trap is missed.", "search": "At the core the learned potential PET-MAD made 79 relaxations, from unlike sites and from random leaps. At each charge of the main search another learned potential relaxed 59 starts. DFT relaxed 9 structures: the lowest of those and some sites picked for their strain or bonding, and at other charges its own lowest. The perfect crystal was searched likewise, with 16 in DFT.", "known_errors": "This kind of calculation missed its small check against measurements. In Si, r²SCAN binds neutral O 44% and neutral B 90% more strongly than measured, and neutral Au 53% more weakly, though measurements average over sites. A weaker check of sites, mostly against images of nitride alloys, passed with 9 of 10: in eight cases in GaN, AlN and diamond (four from one experiment) r²SCAN puts the solute on the observed side of the core, as its size alone would, and in GaN it picks the dislocation that gathers more Al, but not the one that gathers more Mg. Binding energies in other hosts, and the charge levels, are unchecked. In 15 repeats, a cell with 1.8 times the atoms changed r²SCAN's binding by 0.025 eV (3%) on average, and by up to 0.08 eV (20%) for a charged dopant in GaAs. In 5, a longer line changed it by 0.016 eV (1%) on average. In 29 random cases, two searches from different seeds, one twice as wide and neither with exchanges of atoms, gave main values within 0.05 eV in 25. For a vacancy and an interstitial in SiC they differed by 0.6 and 0.7 eV (19 and 66%). In 6 cases the energy at some charge differed by over 0.1 eV, so the other charges and the levels are less sure. On 67 bindings in 14 semiconductors, r²SCAN in VASP differed by 0.024 eV (2%) on average, and at most by 0.18 eV (43%), for Cu in InP. That leaves out five in which VASP ended in another spin state, and those in which it gave no value. In 58 tests of r²SCAN, PBEsol and RPBE on small cells, these settings gave forces within 0.5% of those at 600 eV with the default cores.", "doubts": ["Some of these results are doubtful; see the notes after them."], "charge": {"at_the_core": 0, "in_the_perfect_crystal": 0}, "binding_energy_eV": {"r²SCAN": 2.88, "HSE06": 3.02, "dielectric-dependent r²SCAN hybrid": 2.99}, "agreement": "All find attraction. They span 0.14 eV, or 5% of their mean size.", "by_charge": {"+2": {"r²SCAN at the core": "leaves holes in a band", "r²SCAN in the perfect crystal": "leaves holes in a band"}, "+1": {"r²SCAN at the core": "not calculated", "r²SCAN in the perfect crystal": "2 Si at 1.70 Å, 1.0 μB, and metastable, as freeing carriers to a band gains 0.12 eV"}, "0": {"r²SCAN at the core": "2 Si at 1.67 Å, 0.0 μB", "r²SCAN in the perfect crystal": "2 Si at 1.69 Å, 0.0 μB", "binding_eV": {"r²SCAN": 2.88, "HSE06": 3.02}}, "−1": {"r²SCAN at the core": "not calculated", "r²SCAN in the perfect crystal": "2 Si at 1.67 Å, 1.0 μB"}, "−2": {"r²SCAN at the core": "leaves electrons in a band", "r²SCAN in the perfect crystal": "not calculated"}}, "charge_levels": {"about": "Transitions between the charges that count, in eV above the perfect crystal's valence edge, so with no shallow, hydrogen-like ones. HSE06 has only the charges that r²SCAN makes stable, or nearly so, in or near its gap, at the core or in the crystal. The core's are given only within the window in which the clean core stays neutral, as judged by the clean array's bands and by opening a bond to trap two carriers.", "r²SCAN": {"crystal's_gap": 0.77, "in_the_perfect_crystal": {"0/−1": 0.64}, "window": [0.21, 0.34], "at_the_core": "none found", "binding_eV_with_the_Fermi_level_at_the_window's_ends": [2.88, 2.88]}, "HSE06": {"crystal's_gap": 1.15, "in_the_perfect_crystal": {"+1/0": 0.06, "0/−1": 0.91}, "window": [0.23, 0.73], "at_the_core": "none found", "binding_eV_with_the_Fermi_level_at_the_window's_ends": [3.02, 3.02]}}, "by_place": {"about": "r²SCAN's binding at each unlike place that it relaxed, with the charge 0 there and in the perfect crystal.", "columns": ["x from the core's middle (Å)", "y", "the clean site's volume (% over the crystal's)", "nearest atoms", "binding (eV)"], "rows": [[-0.6, 3.0, -0.3, "2 Si at 1.67 Å", 2.88], [0.0, 0.1, 2.6, "2 Si at 1.69–1.70 Å", 2.61], [-1.1, 0.8, 2.6, "2 Si at 1.68 Å", 2.56], [-2.5, 3.1, -9.1, "2 Si at 1.67 Å", 2.07], [-1.0, -4.4, 15.1, "2 Si at 1.69 Å", 0.47], [8.9, -9.6, 0.2, "2 Si at 1.68–1.69 Å", 0.1, "between the dislocations"]]}, "structures_in_r²SCAN": {"about": "Of the main states. Atoms are given in Å from the guest, with z along the line, and at the core y normal to {111}. The crystal's nearest neighbours are 2.36 Å apart. A Löwdin charge depends on its basis, and suits only a comparison of the two places.", "clean_core": {"period_ang": 7.7, "in_7.70_ang_of_line": {"rings_of_3_4_5_or_7_atoms": {"5": 5, "7": 6}, "atoms_without_their_four_usual_neighbours": {}}, "shortest_and_longest_bonds_ang": {"Si–Si": [2.28, 2.54]}, "least_and_greatest_bond_angle_deg": [91, 138]}, "at_the_core": {"ang_from_the_core's_middle": 3.1, "side": "the extra half-plane's (compressed)", "clean_site's_Voronoi_volume_percent_over_the_crystal's": -0.3, "clean_site's_neighbours": {"Si": 4}, "electron's_potential_energy_at_the_clean_site_over_the_far_atoms'_eV": 0.26, "nearest_atoms": "2 Si at 1.67 Å", "ang_off_its_site": 1.05, "host_atoms_that_moved_over_0.3_bonds": 0, "Lowdin_charge_e": -0.78, "moment_added_to_the_cell_muB": 0.0, "atoms": ["O 0.00 0.00 0.00", "Si -1.14 0.43 -1.14", "Si 1.62 0.38 0.16", "Si -1.23 -0.01 2.71", "Si -0.08 -2.21 2.29", "Si -0.32 -0.24 -3.17", "Si 1.82 2.66 0.38", "Si 2.77 -0.48 -1.72", "Si -1.43 2.71 -1.25", "Si 2.60 -0.40 2.13", "Si -3.22 -0.58 -0.89", "Si -1.36 2.38 2.52", "Si 0.75 3.46 -1.49", "Si 2.18 -2.66 1.84", "Si 1.83 0.43 -3.59", "Si 2.17 -2.71 -2.16", "Si 0.06 -2.50 -3.27", "Si -2.84 -2.90 -0.66", "Si 0.74 3.36 2.35", "Si -1.71 -3.62 1.36", "Si -2.50 3.34 0.73"]}, "in_the_perfect_crystal": {"nearest_atoms": "2 Si at 1.69 Å", "ang_off_its_site": 1.08, "host_atoms_that_moved_over_0.3_bonds": 0, "Lowdin_charge_e": -0.78, "moment_added_to_the_cell_muB": 0.0, "relaxation_volume_from_the_cell's_pressure_ang3": -14.3, "atoms": ["O 0.00 0.00 0.00", "Si -1.59 -0.26 0.50", "Si 1.23 -0.26 -1.13", "Si 1.50 0.16 2.60", "Si 0.58 2.78 1.02", "Si 0.40 0.60 -3.14", "Si -1.79 -2.58 0.71", "Si 1.52 -2.58 -1.20", "Si -2.92 0.60 -1.24", "Si -0.69 -3.38 -1.20", "Si -1.82 -0.18 -3.17", "Si -2.68 0.61 2.53", "Si 3.54 0.61 -1.04", "Si -0.58 3.59 -0.99", "Si 1.50 -2.30 2.59"]}}, "notes_on_the_results": {"doubts": ["In r²SCAN the clean cell would itself take up charge at that Fermi level, so the neutral line isn't the true reference there."]}, "run_times": ["r²SCAN relaxation of the host alone in the dipole's cell, with a search for lower electronic states, in our DFT code (576 atoms): 521 s on 32 vCPUs (Intel Xeon).", "a search of a defect's sites and shapes, with the learned potential PET-MAD, 2 runs (576 atoms): 204 to 405 s each on 16 vCPUs (Intel Xeon).", "r²SCAN relaxation of the defect in the dipole's cell, with a search for lower electronic states, in our DFT code, 9 runs (576 atoms): 28 to 112 s each on one H100.", "relaxations with a learned potential, and not DFT, 8 runs (576 atoms): 4 to 16 s each on one shared H100.", "r²SCAN relaxation of the host after the guest has left, in the dipole's cell, with a search for lower electronic states, in our DFT code (576 atoms): 30 s on one H100.", "HSE06 single point of the defect in the dipole's cell, with a search for lower electronic states, in our DFT code (576 atoms): 52 s on one H100.", "HSE06 single point of the host alone in the dipole's cell, with a search for lower electronic states, in our DFT code (576 atoms): 46 s on one H200.", "r²SCAN relaxation of carriers that the clean core traps, in the dipole's cell, with a search for lower electronic states, in our DFT code, 2 runs (576 atoms): 480 to 506 s each on 32 vCPUs (AMD EPYC).", "dielectric-dependent r²SCAN hybrid single point of the defect in the dipole's cell, with a search for lower electronic states, in our DFT code (576 atoms): 67 s on one H100.", "dielectric-dependent r²SCAN hybrid single point of the host alone in the dipole's cell, with a search for lower electronic states, in our DFT code (576 atoms): 60 s on one H200.", "r²SCAN relaxation of the host alone in the perfect supercell, with a search for lower electronic states, in our DFT code (576 atoms): 321 s on 32 vCPUs (AMD EPYC).", "r²SCAN relaxation of the defect in the perfect supercell, with a search for lower electronic states, in our DFT code, 16 runs (576 atoms): 36 to 140 s each on one H100.", "HSE06 single point of the defect in the perfect supercell, with a search for lower electronic states, in our DFT code, 3 runs (576 atoms): 51 to 57 s each on one H100.", "HSE06 single point of the host alone in the perfect supercell, with a search for lower electronic states, in our DFT code (576 atoms): 47 s on one H100.", "dielectric-dependent r²SCAN hybrid single point of the defect in the perfect supercell, with a search for lower electronic states, in our DFT code (576 atoms): 66 s on one H100.", "dielectric-dependent r²SCAN hybrid single point of the host alone in the perfect supercell, with a search for lower electronic states, in our DFT code (576 atoms): 56 s on one H200."]}